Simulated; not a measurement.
{"formula": "Ca3Ni6Cu2Al", "space_group": "R-3m", "property": "optical response and colour of a metal", "method": {"name": "r²SCAN", "program": "dft", "known_error": "In our tests on 21 metals, its reflectance near 633 nm missed the measured one by 4 percentage points in the median, but by 19 to 28 in copper, TiN and AuAl₂, and in an earlier test by 38 in VN."}, "notes": ["The spectrum is that of independent particles, without local fields or spin–orbit coupling. The free electrons' damping isn't calculated, but taken as 0.1 eV. The transitions between bands are smeared by 0.1 eV, and their lifetimes, which would smooth peaks and dips, are left out.", "A reflectance is a flat surface's at normal incidence, and the colour is that of its mirror reflection in daylight. They and ε are means over polarisations. The film is free-standing and has that mean ε, and the sunlight is AM1.5G. The sphere is far smaller than the wavelength, and a value for a range is a mean over photon energy.", "The lowest plasmon is taken as the first energy at which ε₁ rises through zero with an ε₂ under 2, or under 5 if that zero is sharp. The strongest peak of energy loss can lie far higher. Over 8 eV ε₁ often grazes zero, so the plasmon can be many eV wide, and another zero could have counted. Its energy hasn't been tested against measurement."], "structure": {"cell": {"a": 5.11, "c": 23.715}, "sites": [["Ca", "3a", 0, 0, 0], ["Ca", "6c", 0, 0, 0.1375], ["Ni", "18h", 0.1649, 0.8351, 0.2507], ["Cu", "6c", 0, 0, 0.3334], ["Al", "3b", 0, 0, 0.5]], "relaxed_in": "r²SCAN", "starting_structure": "a calculated one from the Open Quantum Materials Database"}, "values": {"unscreened_plasma_energy_of_free_electrons_eV": 2.96, "least_unscreened_plasma_energy_over_polarisations_eV": 2.69, "polarisation_of_plasmon_and_onset": "along c", "lowest_plasmon_eV": 8.35, "interband_onset_eV": null, "reflectance_percent": {"450 nm": 52, "550 nm": 60, "633 nm": 63, "650 nm": 63}, "permittivity_at_633_nm": {"ε1": -8.8, "ε2": 18}, "interband_ε2": {"0.5 eV": 66, "0.75 eV": 58, "1 eV": 38, "1.25 eV": 35, "1.5 eV": 31, "2 eV": 17, "3 eV": 10, "5 eV": 4.7}, "plasmonic_quality_−ε1/ε2_at_633_nm": 0.48, "colour_CIELAB": {"L*": 81, "a*": 1, "b*": 7, "C*": 7}, "sunlight_absorbed_by_an_opaque_piece_percent": 38, "daylight_through_a_10_nm_film_percent": 28, "width_of_hyperbolic_range_eV": 0.0, "absorption_of_a_small_sphere_in_water_um2_per_um3": {"400 to 700 nm": 20, "700 to 1350 nm": 4.5}, "mean_interband_ε2_from_800_to_2500_nm": 44}, "ground_state": {"method": "r²SCAN", "program": "dft", "energy_above_hull_meV_per_atom": 37, "magnetic_order": "none"}, "notes_on_the_results": {"notes": ["The free electrons' plasma energy is 2.96 eV (2.7 across c and 3.4 along c). The plasmon is given for light polarised along c, where the crystal conducts best. That polarisation's ε₁ first rises through zero at 1.20 eV, but with an ε₂ of 34 that is too damped to count as a plasmon. The lowest zero that is sharp, or has little loss, is the plasmon at 8.35 eV.", "For light polarised along c, the ε₂ of the transitions between bands is already over 1 at 0.3 eV, the lowest energy that is looked at, so no onset is given. A clear window, in which it stays under 1 just above the plasmon, is looked for only where the plasmon lies under 5 eV.", "At 633 nm, by axis, ε is −5.6 + 17i across c and −15 + 19i along c. Depending on the polarisation, it reflects 59% across c and 71% along c, a contrast of 12 points.", "The absorption of a small sphere of it in water has no strong, clear peak between 0.5 and 5 eV, but rises to 111 μm² per μm³ by 5 eV. The sphere's plasmon needs ε₁ near −3.5 and a small ε₂.", "From 0.37 eV to 0.81 eV, ε₁ is negative for one polarisation and positive for another, and that is the widest of several such stretches. But to count as hyperbolic it has to be larger in size than ε₂ in both, and no such range is 0.05 eV wide. Within that stretch it comes nearest at 0.56 eV, where ε is 28 + 60i across c and −63 + 86i along c."]}, "run_times": {"this_property": ["r²SCAN single point with independent-particle optics (12 atoms, 392 k-points, 191 bands, k·p interpolation between the k-points): 2.7 min on 4 vCPUs (AMD EPYC)."]}}